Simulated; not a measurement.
{"formula": "Cu7Ag", "space_group": "Cmmm", "property": "relaxed structure and formation energy", "method": {"name": "r²SCAN", "program": "dft", "known_error": "On alloys and other crystals with few anions or none in our tests, it missed measured formation enthalpies by 0.05 eV per atom and volumes by 1.5% on average. Its competing phases and elements may have used any of our builds. Put on one zero, their energies agreed within 0.13 meV per atom in nine of ten, but about one magnetic run in fifty ended in another state."}, "notes": ["A learned potential took the relaxation's first steps, and DFT finished it. No distortion of lower symmetry was looked for, except any that an order of spins or orbitals brings, so the crystal may be unstable against one.", "The hull is built from a list of measured and predicted phases of these elements, in the same method. Most of those were relaxed by a learned potential and then loosely by DFT, which in a few left the potential's cell as it was.", "In our tests the cohesive energies of 22 transition metals missed by 0.4 eV per atom on average, and a compound carries its elements' errors in proportion.", "The states at the Fermi level are averaged over about 0.1 eV.", "A label such as Cu1 counts that element's sites, in the structure's order.", "The formation energy is relative to fcc Cu and fcc Ag."], "values": {"formation_energy_eV_per_atom": 0.064, "energy_above_hull_meV_per_atom": 64, "cohesive_energy_eV_per_atom": 3.7, "band_gap_eV": 0.0, "states_at_fermi_level_per_eV_per_atom": 0.28, "unenhanced_sommerfeld_coefficient_mJ_per_K2_per_mol_of_atoms": 0.66, "density_g_per_cm3": 9.39, "volume_Å3_per_atom": 12.21, "magnetic_order": "none", "dimensions_of_bonding": 3, "is_polar": false, "nearest_neighbours_Å": {"Cu–Cu": 2.49, "Cu–Ag": 2.59}, "neighbours": {"Cu1": "10 Cu (8 at 2.55 and 2 at 2.59 Å) and 2 Ag at 2.61 Å [cuboctahedron]", "Cu2": "12 Cu (8 at 2.55, 2 at 2.59 and 2 at 2.61 Å) [cuboctahedron]", "Cu3": "2 Ag at 2.59 Å and 10 Cu at 2.61 Å [cuboctahedron]", "Cu4": "10 Cu at 2.49 to 2.72 Å and 2 Ag at 2.61 Å [cuboctahedron]", "Ag": "12 Cu (2 at 2.59 and 10 at 2.61 Å) [cuboctahedron]"}, "lowest_mixture_of_other_formulas": [{"formula": "Cu", "share_of_atoms": 0.875}, {"formula": "Ag", "share_of_atoms": 0.125}], "energy_above_that_mixture_meV_per_atom": 64}, "structure": {"cell": {"a": 5.184, "b": 7.229, "c": 5.215}, "sites": [["Cu", "2a", 0, 0, 0], ["Cu", "2b", 0.5, 0, 0], ["Cu", "2c", 0.5, 0, 0.5], ["Cu", "8m", 0.25, 0.25, 0.239], ["Ag", "2d", 0, 0, 0.5]], "relaxed_in": "r²SCAN", "before_relaxation": {"source": "a calculated one from the Open Quantum Materials Database", "space_group": "Cmmm", "cell": {"a": 5.229, "b": 7.286, "c": 5.278}, "sites": [["Cu", "2a", 0, 0, 0], ["Cu", "2b", 0.5, 0, 0], ["Cu", "2c", 0.5, 0, 0.5], ["Cu", "8m", 0.25, 0.25, 0.2388], ["Ag", "2d", 0, 0, 0.5]]}}, "notes_on_the_results": {"notes": ["Another structure of this formula, one from OQMD in space group Pmmm, lies 13 meV per atom below the crystal. That structure has a formation energy of 0.051 eV per atom and 12.2 Å³ per atom, and is listed with 8 atoms in its primitive cell. On its own mesh of k-points, that structure's gap is zero in r²SCAN.", "No lower state came from starting with parallel spins."]}, "run_times": {"relaxation_and_ground_state": ["The learned potential PET-MAD, first guess at the structure, which DFT may not use (8 atoms): 11 s on 4 vCPUs (AMD EPYC).", "r²SCAN single point, 5 runs (8 atoms): from 11 s (108 k-points, spin-polarised) to 24 s (1,008 k-points) on 4 vCPUs (AMD EPYC), summing to 80 s.", "r²SCAN relaxation, 2 runs (8 atoms, 5 steps): 9 s (392 k-points) and 17 s (1,008 k-points) on 16 vCPUs (AMD EPYC).", "r²SCAN single point with band energies (8 atoms, 480 k-points, bands at 382 k-points): 11 s on 16 vCPUs (AMD EPYC).", "Together these used 16 vCPU-minutes."]}}